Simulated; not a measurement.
{"step": "SiH4* → SiH3* + H*", "covered_by": "acac*, 3 in the cell, or 1.6 a nm²", "abbreviations": {"acac": "acetylacetonate, C5H7O2"}, "face": "Ir(211)", "about": "Part of a network of reactions for the thermal atomic layer deposition of Ir on itself. The slab was cut from the crystal at rev-vdW-DF2's lattice (a = 3.859 Å), and is 8.5 Å thick, with its lowest 50% of atoms held. It has (111) terraces three atoms wide, between (100) steps. In rev-vdW-DF2's tests of this slab with Cl, CO and an adatom, a finer k-mesh than the energies' moved an energy of adsorption by up to 0.008 eV (0.4%), a wider cell (where the site was the same) by 0.009 eV (0.5%), and more held layers by 0.02 eV (1.2%), where the percentages are of those energies' mean size.", "method": "Plane-wave PAW DFT in our DFT code. rev-vdW-DF2 made the structures and vibrations, from starts that learned potentials proposed, and r²SCAN+rVV10, optB88-vdW and RPBE are single points on those structures. optB88-vdW is close kin to rev-vdW-DF2, so their agreement shows little. RPBE has no dispersion, so it binds large fragments too weakly, to the slab and to each other. A star marks what is adsorbed. Energies are electronic, with no zero-point energy unless they say so. PET-MAD ran with D3 dispersion. The slab is Ir120, with its lowest 60 atoms held, in a cell of 1.82 nm² by 27.5 Å, with a dipole correction. Its k-mesh is 2×2 shifted for structures and 2×2 shifted for energies, which are extrapolated from a Gaussian smearing of 0.2 eV. Each energy had a search for lower electronic states. rev-vdW-DF2's also tested for a magnet, and the other methods have spin only where it found one. In a bond or a structure the slab's atoms are marked (s) and the layer's (l), and z is from the slab's highest atom under the layer alone. Atoms count as bonded within 1.22 times the sum of their covalent radii plus 0.1 Å, and hollows of different stacking aren't told apart. Wavenumbers are with the slab held still, so by the reduced mass the stretch of a bond to one of its atoms is too low, by up to about half where that atom is much the lighter. The layer is held still too, so the stretch of a heavy atom's bond to one of its light atoms can be several times too low. The layer's copies are spectators, and whatever the equation names is added to them. Every structure has that same count, which stay whole on the slab but are arranged anew, and its energy is taken against the layer alone, as its own search arranged it, which needn't be the lowest way. What is added can squeeze the spectators into the rest of a small cell, which can cost more than on a wide face at this coverage. Only a metal atom that is added, bare or in a complex, may bond to spectators, and not if one of its ligands is their like. Any other bond to one counts as another species, and so as another step. Whether such a layer would form, or last at a process's temperature, isn't tested here. Each reactant and product is at its lowest found, in a cell of its own with the whole layer. But SiH4* was sought by landing the free molecule, so a lower form may lie behind a barrier. A path may pass through such a form, and the values still count from the given one.", "the_layer_alone_in_rev-vdW-DF2": {"copies_by_their_bonds": {"C to 1 Ir (×2); O to 1 Ir (×2)": 2, "C to 1 Ir (×3); O to 1 Ir (×2)": 1}}, "search": "The learned potential PET-MAD began 36 scans and 80 guesses with the bonds half made, tried tops in 48 further arrangements of the spectators, and refined the lowest. DFT tried 1 of its lowest paths, and a lower one may exist. Moves between sites, of the spectators too, are taken to be faster than the step.", "known_errors": ["Against 15 barriers of small molecules on Ru, Rh, Ir and NiAl, derived from measurements (three are those of functionals that match molecular beams, one of them RPBE), the mean absolute error was 0.41 eV (46% of the mean size) in rev-vdW-DF2, 0.50 (55%) in r²SCAN+rVV10, 0.35 (39%) in optB88-vdW and 0.16 (18%) in RPBE. On average rev-vdW-DF2 put the 7 from the gas 0.56 eV (77%) too low, the 5 splittings on the surface 0.29 eV (31%) too low and the 3 recombinations 0.28 eV (22%) too high. In rev-vdW-DF2, 29 differences between them of over 0.2 eV (0.87 on average) were 58% off, and 86% had the right sign. So rev-vdW-DF2 missed our pass mark (0.2 eV and 25%, with differences under 50% off and 85% right in sign). RPBE met it. Trends between faces are barely tested. No measured case had a halogen, a precursor or a large ligand, or was on Mo or a silicide.", "That check is of clean faces. Among spectators only two values were checked, water's binding among O on Ru and CO's barrier to burning among O on Rh (with 0.44 of a layer, against the measured 0.5), and the mean absolute error was 0.18 eV (20% of the mean size) in rev-vdW-DF2, 0.33 (37%) in r²SCAN+rVV10, 0.18 (21%) in optB88-vdW and 0.27 (30%) in RPBE. These are too few for a pass.", "A lower arrangement may exist. A fragment that is no step's reactant has seldom had such a start.", "Of 161 random states and tops on covered faces, a search twice as long from another seed found one lower by over 0.1 eV for 29 (18%), by 1.12 eV at most, and only a higher one for 25. It found one for 1 of the 2 that had none.", "In 14 random cases with no spin in the narrower cells, VASP's r²SCAN+rVV10 gave the saddles' heights over their two ends within 0.008 eV of this program's on average (1.0% of their mean size), and 0.04 eV at worst."], "outcome": "The top is a saddle that was converged on DFT's forces, with a negative curvature along its mode. DFT relaxations from its two sides gave the structures before and after it. Those could stop at 0.05 eV/Å, so either may be a shelf and no true minimum. The saddle's mode hardly changes the reacting Si–H distance, so it's mainly another motion, such as a turn, a slide or an approach to the slab.", "top_above_the_reactants_eV": {"covered": {"rev-vdW-DF2": 0.43, "r²SCAN+rVV10": 0.33, "optB88-vdW": 0.45, "RPBE": 1.09, "range": "0.76 eV, 132% of their mean size (0.12 eV without RPBE)"}}, "top_above_the_free_molecule_eV": {"covered": {"rev-vdW-DF2": 0.19, "r²SCAN+rVV10": 0.08, "optB88-vdW": 0.14, "RPBE": 1.23, "range": "1.15 eV, 280% of their mean size (0.11 eV without RPBE)", "signs": "agree"}}, "top_above_the_products_eV": {"covered": {"rev-vdW-DF2": 3.06, "r²SCAN+rVV10": 3.37, "optB88-vdW": 2.87, "RPBE": 3.63, "range": "0.76 eV, 24% of their mean size (0.50 eV without RPBE)"}}, "reaction_energy_eV": {"covered": {"rev-vdW-DF2": -2.63, "r²SCAN+rVV10": -3.04, "optB88-vdW": -2.42, "RPBE": -2.53, "range": "0.62 eV, 23% of their mean size (0.62 eV without RPBE)", "signs": "agree"}}, "rates": {"about": "By transition-state theory, at kT/h over the highest in free energy of the top and the two sides, with no tunnelling, diffusion or count of equivalent paths. Where two fragments meet, a constant is per site, and is to be multiplied by both coverages. The adsorbate's atoms vibrate harmonically on a rigid slab, with imaginary modes and those under 50 cm⁻¹ raised to that, which understates the entropy of what is loosely bound. They leave out the layer's own vibrations and the entropy of its arrangements.", "°C": [200, 300, 400], "forward": {"rev-vdW-DF2_zero_point_change_to_the_top_eV": -0.01, "rev-vdW-DF2_prefactor_over_the_top_at_300_°C_per_s": "1.6e+11", "log10_rate_constant_per_s": {"rev-vdW-DF2": [6.8, 7.5, 8.1], "r²SCAN+rVV10": [7.8, 8.4, 8.8], "optB88-vdW": [6.5, 7.3, 7.9], "RPBE": [-0.3, 1.7, 3.1], "range": [8.1, 6.7, 5.7], "range_without_RPBE": [1.3, 1.1, 0.9]}}, "backward": {"rev-vdW-DF2_zero_point_change_to_the_top_eV": 0.06, "rev-vdW-DF2_prefactor_over_the_top_at_300_°C_per_s": "6.4e+12", "log10_rate_constant_per_s": {"rev-vdW-DF2": [-20.4, -14.6, -10.6], "r²SCAN+rVV10": [-23.8, -17.4, -12.9], "optB88-vdW": [-18.4, -13.0, -9.1], "RPBE": [-26.5, -19.6, -14.8], "range": [8.1, 6.6, 5.7], "range_without_RPBE": [5.4, 4.4, 3.8]}}, "from_the_gas": {"about": "Of an ideal gas that is trapped at every collision, and then either leaves or takes this step, on 15 sites a nm². It assumes a free way to where the path begins, which may be a ready hole in the layer, so the real chance may be orders of magnitude lower.", "collisions_per_site_and_s_at_10_Pa": [14000.0, 13000.0, 12000.0], "log10_chance_per_collision_if_the_way_in_is_free": {"rev-vdW-DF2": [-5.4, -4.9, -4.5], "r²SCAN+rVV10": [-4.2, -3.9, -3.6], "optB88-vdW": [-4.8, -4.4, -4.1], "RPBE": [-16.5, -14.0, -12.3], "range": [12.3, 10.1, 8.7], "range_without_RPBE": [1.2, 1.0, 0.9]}}}, "in_rev-vdW-DF2": {"apart": {"SiH4*": "it lies clear of the slab", "H*": "H to 2 Ir", "SiH3*": "Si to 2 Ir; H to 1 Ir"}, "along_the_path": {"before": {"eV_against_the_top_on_the_structures_mesh": -0.4, "parting_Si1–H2_Å": 1.49, "bonded": "it lies clear of the slab"}, "top": {"eV_against_the_top_on_the_structures_mesh": 0.0, "parting_Si1–H2_Å": 1.53, "bonded": "no bond to the slab"}, "after": {"eV_against_the_top_on_the_structures_mesh": -1.96, "parting_Si1–H2_Å": 2.19, "bonded": "Si to 2 Ir; H to 1 Ir (×2)"}}, "at_the_top": {"bonds_to_the_slab_Å": "none, and the nearest contact is 2.22 Å", "own_bonds_Å": {"Si1–H2": 1.53, "Si1–H3": 1.48, "Si1–H4": 1.5, "Si1–H5": 1.48}, "bader_charge_e": 0.03, "bader_charges_e": {"Si1": 2.57, "H2": -0.6, "H3": -0.63, "H4": -0.65, "H5": -0.66}, "work_function_eV": {"the_layer_alone": 3.97, "with_it": 3.97}, "wavenumbers_cm-1": "72i 91 146 235 304 357 788 827 863 891 921 1828 2107 2209 2229", "to_the_nearest_spectators_Å": ["H5–C(l) 2.22", "Si1–H(l) 2.82", "Si1–O(l) 3.10"], "structure_Å": "Si1 0.00 0.00 2.15; H2 0.31 1.28 1.37; H3 -0.95 -0.86 1.41; H4 -0.49 0.36 3.52; H5 1.26 -0.77 2.35; C(l) 3.44 -0.55 2.67; H(l) -1.15 -2.50 2.77; O(l) -3.07 0.31 1.87"}}, "notes": ["Some of the clean face's values are from a cell of another width.", "Past the top further bonds part, to give SiH2* + 2 H*, so the path doesn't end at the equation's products.", "In RPBE the reactant lies above the free molecule at this structure, so barriers and rates from that state mean little there."], "doubts": ["Some of these results are doubtful; see the notes after them."], "notes_on_the_results": {"doubts": ["On PET-MAD 39 of 56 starts of SiH4* broke up, so it may split where it reaches the slab, as most of those starts put it in a ready hole in the layer. Its state is only the lowest that stayed whole.", "In rev-vdW-DF2 1 of 4 starts of SiH3* didn't stay as they were. The lowest of those became SiH2* + H*, 0.02 eV above the given state, which may be short-lived.", "The top is taken against the reactant's rearranged layer too."]}, "run_times": ["a search for a fragment's layers with the learned potential PET-MAD (260 atoms): 10,130 s on 16 vCPUs (AMD EPYC).", "anneals by molecular dynamics, and relaxations with a learned potential, and not DFT (162 atoms): 131 s on one shared H100.", "relaxations with a learned potential, and not DFT (162 atoms): 2 s on one shared H100.", "rev-vdW-DF2 relaxation of a slab in our DFT code, 5 runs (162 atoms): 585 to 1,694 s each on 16 vCPUs (AMD EPYC).", "rev-vdW-DF2 single point on a slab in our DFT code, with a search for lower electronic states, 6 runs (162 to 167 atoms): 164 to 1,807 s each on 16 vCPUs (AMD EPYC, Intel Xeon).", "a search for a fragment's poses with the learned potential PET-MAD (125 atoms): 519 s on 16 vCPUs (Intel Xeon).", "a search for a fragment's poses among spectators with the learned potential PET-MAD (167 atoms): 923 s on 16 vCPUs (AMD EPYC).", "a search for a step's saddles with the learned potential PET-MAD (167 atoms): 7,003 s on 16 vCPUs (AMD EPYC).", "rev-vdW-DF2 search for a saddle and its ends in our DFT code, with the learned potential PET-MAD choosing the steps (167 atoms): 5,312 s on 16 vCPUs (Intel Xeon).", "r²SCAN+rVV10 single point on a slab in our DFT code, with a search for lower electronic states, 3 runs (162 to 167 atoms): 302 to 426 s each on 16 vCPUs (AMD EPYC).", "optB88-vdW single point on a slab in our DFT code, with a search for lower electronic states, 3 runs (162 to 167 atoms): 115 to 160 s each on 16 vCPUs (AMD EPYC).", "RPBE single point on a slab in our DFT code, with a search for lower electronic states, 3 runs (162 to 167 atoms): 88 to 155 s each on 16 vCPUs (AMD EPYC, Intel Xeon).", "rev-vdW-DF2 force constants of an adsorbate by finite differences in our DFT code (167 atoms): 1,153 s on 16 vCPUs (AMD EPYC)."]}